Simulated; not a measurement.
{"formula": "Tl4CdV5O15Cl", "space_group": "P4", "property": "band gap under pressure", "method": {"name": "r²SCAN, from cells of slightly less and more volume with the shape and atoms relaxed, at 0 K", "program": "dft", "known_error": "In our tests of r²SCAN on nine mostly stiff crystals without moments, the gap's dE/d ln V was on average 1.0 eV from the measured one and its dE/dP 7 meV per GPa, though a soft crystal's error per GPa can be many times that."}, "notes": ["The slopes leave out spin–orbit coupling, which can change them.", "The remaining notes are on the crystal's structure and ground state.", "In our tests on thirteen oxides of pentavalent V, the gap in r²SCAN was from 13% narrower than the measured one to 30% wider, and more often wider."], "structure": {"cell": {"a": 9.127, "c": 5.489}, "sites": [["Tl", "4d", 0.163, 0.3167, 0], ["Cd", "1a", 0, 0, 0.5828], ["V", "1b", 0.5, 0.5, 0.541], ["V", "4d", 0.1431, 0.6199, 0.5216], ["O", "1b", 0.5, 0.5, 0.2533], ["O", "2c", 0, 0.5, 0.6265], ["O", "4d", 0.1168, 0.7874, 0.6409], ["O", "4d", 0.1425, 0.6278, 0.224], ["O", "4d", 0.3092, 0.5516, 0.6317], ["Cl", "1a", 0, 0, 0.1105]], "relaxed_in": "r²SCAN", "starting_structure": "a measured one from the Crystallography Open Database"}, "values": {"gap_slope_with_pressure_meV_per_GPa": -148, "gap_slope_with_log_volume_eV": 3.88, "least_direct_gap_slope_with_log_volume_eV": 3.59, "hydrostatic_bulk_modulus_GPa": 26.3}, "ground_state": {"method": "r²SCAN", "program": "dft", "energy_above_hull_meV_per_atom": 0, "band_gap_eV": 2.0, "band_gap_with_spin_orbit_eV": 2.0, "magnetic_order": "none"}, "notes_on_the_results": {"notes": ["With 2% less and more volume (steps of 0.02 in ln V), and the shape and atoms relaxed, the pressure changes by +0.58 and −0.47 GPa, which is a bulk modulus of 26.3 GPa. Each 1% of volume changes a by 0.02% and c by 0.96%.", "The r²SCAN gap changes by −79 meV when squeezed and by +76 meV when stretched, so dE/d ln V is 3.88 eV and dE/dP is −147.8 meV per GPa.", "The least direct gap changes by −73 meV when squeezed and by +70 meV when stretched, so its dE/d ln V is 3.59 eV and its dE/dP is −136.8 meV per GPa."]}, "run_times": {"this_property": ["r²SCAN relaxation in a fixed cell, 5 runs (26 atoms, 80 k-points): from 22 s (2 steps) to 56 s (7 steps) on 16 vCPUs (AMD EPYC), summing to 3.4 min.", "r²SCAN single point with band energies, 3 runs (26 atoms, 24 k-points, bands at 36 k-points): 18 to 24 s each on 16 vCPUs (AMD EPYC), summing to 60 s.", "Together these used 71 vCPU-minutes."]}}